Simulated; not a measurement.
{"formula": "PdPtTe3", "space_group": "R-3m", "property": "orbital make-up of the electronic states", "method": {"name": "r²SCAN+rVV10, with Löwdin's projections of the states", "program": "our DFT code", "known_error": "In our tests on 61 crystals, our DFT code and VASP agreed within 0.05 eV on a centre and 1 point on a share nine times in ten, but another choice of orbitals often changes a share by 10 to 60% of itself, and typically moves a centre by 0.1 eV, or by 0.3 for an early metal's d and 0.7 for a metal's p."}, "notes": ["Our DFT code projects the states on free atoms' orbitals, made orthogonal by Löwdin's method, and our own script averages over energy, so counts and shares are approximate.", "A shell's centre is the mean energy of the middle 80% of its filled states, over all its element's atoms, and its marks are the means around their 10% and 90% points. Its count includes its share of the bonds, so a formally empty shell has one too.", "Energies are from the Fermi level, and states are counted down to −12 eV, or −17 for Te 5s and Te 5p. A shell may have gaps between its marks, so its centre is a mean and needn't be a level. Weight in a distant band can pull a mark far out, and the centre too.", "Densities of states are of both spins, and are converged to about 5%, except beside narrow peaks and in dips. Those at the Fermi level are averaged over about 0.1 eV, so beside a steep edge they take in its tail.", "The rest of the states lies in shells that aren't named, such as most elements' outer s, or in no orbital, as between the atoms. Most metals' empty p shells aren't projected on, so their neighbours' counts and shares take in part of that weight.", "These states are calculated without spin–orbit coupling, which would split Pt 5d and Te 5p."], "values": {"filled_shells": {"Pd 4d": {"electrons_per_atom": 9.2, "centre_eV": -3.28, "lower_mark_eV": -5.1, "upper_mark_eV": -1.7}, "Pt 5d": {"electrons_per_atom": 8.8, "centre_eV": -4.21, "lower_mark_eV": -5.9, "upper_mark_eV": -2.4}, "Te 5s": {"electrons_per_atom": 1.9, "centre_eV": -11.82, "lower_mark_eV": -13.1, "upper_mark_eV": -6.5}, "Te 5p": {"electrons_per_atom": 4.1, "centre_eV": -3.67, "lower_mark_eV": -6.3, "upper_mark_eV": -0.9}}, "states_at_the_fermi_level_per_eV_per_atom": 0.31, "mean_states_per_eV_per_atom_in_ranges_from_the_fermi_level": {"−1.5 to 0 eV": 0.45, "−0.3 to 0 eV": 0.31, "0 to 0.3 eV": 0.3, "0 to 1.5 eV": 0.48}, "shares_at_the_fermi_level_percent": {"Te 5p": 65, "Pd 4d": 16, "Pt 5d": 9, "Te 5s": 4, "the rest": 6}, "states_at_the_fermi_level_per_eV_per_atom_of_its_element": {"Pd 4d": 0.25, "Pt 5d": 0.13, "Te 5s": 0.02, "Te 5p": 0.34}}, "structure": {"cell": {"a": 4.028, "c": 50.838}, "sites": [["Pd", "6c", 0, 0, 0.1531], ["Pt", "6c", 0, 0, 0.0518], ["Te", "6c", 0, 0, 0.2543], ["Te", "6c", 0, 0, 0.3586], ["Te", "6c", 0, 0, 0.4627]], "relaxed_in": "r²SCAN+rVV10", "starting_structure": "a calculated one, made by putting other elements into a structure from the Materials Project or the Crystallography Open Database and relaxing it with the learned potential PET-OMat"}, "ground_state": {"method": "r²SCAN+rVV10", "program": "our DFT code", "energy_above_hull_meV_per_atom": 13, "magnetic_order": "none"}, "notes_on_the_results": {"notes": ["Within 1.5 eV of the Fermi level the density of states, per eV and atom and averaged over about 0.1 eV, is highest (0.72) at the lower end of that range. Within 1.5 eV of the Fermi level it is lowest (0.29) at +0.20 eV."]}, "run_times": {"this_property": ["Our DFT code, r²SCAN+rVV10 single point with density of states (10 atoms, 10×10×10 k-mesh, 19×19×19 k-mesh for the density of states): 68 s on 16 vCPUs (AMD EPYC)."]}}